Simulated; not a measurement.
{"formula": "MgPdCuAu", "space_group": "Pmmm", "property": "optical response and colour of a metal", "method": {"name": "r²SCAN", "program": "dft", "known_error": "In our tests on 21 metals, its reflectance near 633 nm missed the measured one by 4 percentage points in the median, but by 19 to 28 in copper, TiN and AuAl₂, and in an earlier test by 38 in VN."}, "notes": ["The spectrum is that of independent particles, without local fields or spin–orbit coupling. The free electrons' damping isn't calculated, but taken as 0.1 eV. The transitions between bands are smeared by 0.1 eV, and their lifetimes, which would smooth peaks and dips, are left out.", "A reflectance is a flat surface's at normal incidence, and the colour is that of its mirror reflection in daylight. They and ε are means over polarisations. The film is free-standing and has that mean ε, and the sunlight is AM1.5G. The sphere is far smaller than the wavelength, and a value for a range is a mean over photon energy.", "r²SCAN puts the filled d bands of Cu and Au too high, so any transitions from them begin too low, in a true metal by some tenths of an eV.", "The lowest plasmon is taken as the first energy at which ε₁ rises through zero with an ε₂ under 2, or under 5 if that zero is sharp."], "structure": {"cell": {"a": 3.717, "b": 3.95, "c": 4.057}, "sites": [["Mg", "1a", 0, 0, 0], ["Pd", "1f", 0.5, 0.5, 0], ["Cu", "1g", 0, 0.5, 0.5], ["Au", "1d", 0.5, 0, 0.5]], "relaxed_in": "r²SCAN", "starting_structure": "a calculated one from the Alexandria database"}, "values": {"unscreened_plasma_energy_of_free_electrons_eV": 5.82, "least_unscreened_plasma_energy_over_polarisations_eV": 4.73, "polarisation_of_plasmon_and_onset": "along a", "lowest_plasmon_eV": null, "interband_onset_eV": null, "reflectance_percent": {"450 nm": 54, "550 nm": 61, "633 nm": 70, "650 nm": 71}, "permittivity_at_633_nm": {"ε1": -13, "ε2": 14}, "interband_ε2": {"0.5 eV": 51, "0.75 eV": 38, "1 eV": 43, "1.25 eV": 34, "1.5 eV": 25, "2 eV": 13, "3 eV": 9.5, "5 eV": 4.9}, "plasmonic_quality_−ε1/ε2_at_633_nm": 0.9, "colour_CIELAB": {"L*": 83, "a*": 4, "b*": 7, "C*": 8}, "sunlight_absorbed_by_an_opaque_piece_percent": 32, "daylight_through_a_10_nm_film_percent": 32, "width_of_hyperbolic_range_eV": 0.0, "absorption_of_a_small_sphere_in_water_um2_per_um3": {"400 to 700 nm": 21, "700 to 1350 nm": 3.7}, "mean_interband_ε2_from_800_to_2500_nm": 37}, "ground_state": {"method": "r²SCAN", "program": "dft", "energy_above_hull_meV_per_atom": 0, "magnetic_order": "none"}, "notes_on_the_results": {"notes": ["The free electrons' plasma energy is 5.82 eV (6.4 along a, 6.2 along b and 4.7 along c). The plasmon is given for light polarised along a, where the crystal conducts best. That polarisation's ε₁ first rises through zero at 8.41 eV, but with an ε₂ of 2.4 that is too damped to count as a plasmon. With such a loss a zero counts only if its width is under a fifth of its energy, and this one's width is more than that energy. That polarisation has no plasmon up to 23 eV.", "For light polarised along a, the ε₂ of the transitions between bands is already over 1 at 0.3 eV, the lowest energy that is looked at, so no onset is given.", "At 633 nm, depending on the polarisation, it reflects 74% along a, 67% along b and 70% along c, a contrast of 7 points.", "The absorption of a small sphere of it in water has no strong, clear peak between 0.5 and 5 eV, but rises to 99 μm² per μm³ by 5 eV. The sphere's plasmon needs ε₁ near −3.5 and a small ε₂.", "From 0.66 eV to 1.03 eV, ε₁ is negative for one polarisation and positive for another. But to count as hyperbolic it has to be larger in size than ε₂ in both, and no such range is 0.05 eV wide. Within that stretch it comes nearest at 0.76 eV, where ε is −48 + 47i along a, −58 + 47i along b and 11 + 44i along c."]}, "run_times": {"this_property": ["r²SCAN single point with independent-particle optics (4 atoms, 1,008 k-points, 24 empty bands): 11 min on 4 vCPUs (AMD EPYC)."]}}